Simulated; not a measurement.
{"formula": "LaPdAsO", "space_group": "P4/nmm", "property": "plasma frequency and Fermi velocity", "method": {"name": "r²SCAN", "program": "The DFT code and BoltzTraP2 26.3.1", "known_error": "In our tests on 28 metals, its plasma frequencies missed the measured ones by 13% in the median and were mostly too high, most of all in the magnets Fe and FeSn, at 1.7 and 2.6 times the measured."}, "notes": ["BoltzTraP2 interpolated the bands from 354 irreducible k-points. The sums over the Fermi surface are at 300 K, without spin–orbit coupling. The plasma frequency is Drude's, unscreened. All electrons are taken to have one mean free path λ, which isn't calculated. Correlations that make electrons heavier are left out."], "structure": {"origin_choice": 2, "cell": {"a": 4.237, "c": 8.345}, "sites": [["La", "2c", 0.25, 0.25, 0.3627], ["Pd", "2a", 0.75, 0.25, 0], ["As", "2c", 0.25, 0.25, 0.8441], ["O", "2b", 0.75, 0.25, 0.5]], "relaxed_in": "r²SCAN", "starting_structure": "a calculated one from the Alexandria database"}, "values": {"plasma_frequency_eV": 3.91, "rms_fermi_velocity_1e5_m_per_s": 5.48, "resistivity_times_mean_free_path_1e-16_ohm_m2": 17.7, "lowest_plasma_frequency_eV": 0.43, "highest_plasma_frequency_eV": 4.78, "resistivity_times_mean_free_path_along_best_axis_1e-16_ohm_m2": 11.9, "resistivity_times_mean_free_path_along_worst_axis_1e-16_ohm_m2": null}, "ground_state": {"method": "r²SCAN", "program": "dft", "energy_above_hull_meV_per_atom": 0, "magnetic_order": "none"}, "notes_on_the_results": {"notes": ["The plasma frequency is 4.78 eV in the ab plane and 0.43 along c, with a root mean square of 3.91. On their own k-mesh, these sums have 0.36 states per eV and atom at the Fermi level.", "The resistivity times λ is 11.9 × 10⁻¹⁶ Ω m² in the ab plane and 1300 along c, with a harmonic mean of 17.7. A product of over 999 isn't given as a value, since it is only rough, and the k-mesh's noise can make it far too low."]}, "run_times": {"this_property": ["r²SCAN single point with band energies, 2 runs (8 atoms, 294 k-points): 15 s (bands at 60 k-points) and 17 s (bands at 140 k-points) on 4 vCPUs (AMD EPYC).", "r²SCAN single point with band energies, 3 runs (8 atoms, 294 k-points): from 9 s (bands at 320 k-points) to 14 s (bands at 354 k-points) on 16 vCPUs (AMD EPYC), summing to 35 s.", "BoltzTraP2, band interpolation and Boltzmann transport, 3 runs (8 atoms, 4 bands): from 4 s (140 irreducible k-points) to 6 s (354 irreducible k-points) on 4 vCPUs (AMD EPYC), summing to 15 s.", "Together these used 12 vCPU-minutes."]}}